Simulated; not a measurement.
{"formula": "ZrS2", "space_group": "P6_3mc", "property": "relaxed structure and formation energy", "method": {"name": "r²SCAN+rVV10", "program": "dft", "known_error": "On layered crystals in our tests, it missed measured formation enthalpies by 0.08 eV per atom and volumes by 1.9% on average. Its competing phases and elements may have used any of our builds. Put on one zero, their energies agreed within 0.13 meV per atom in nine of ten, but about one magnetic run in fifty ended in another state."}, "notes": ["A learned potential took the relaxation's first steps, and DFT finished it. No distortion of lower symmetry was looked for, except any that an order of spins or orbitals brings, so the crystal may be unstable against one.", "The hull is built from a list of measured and predicted phases of these elements, in the same method. Most of those were relaxed by a learned potential and then loosely by DFT, which in a few left the potential's cell as it was.", "In our tests the cohesive energies of 22 transition metals missed by 0.4 eV per atom on average, and a compound carries its elements' errors in proportion.", "A label such as S1 counts that element's sites, in the structure's order.", "The formation energy is relative to ω-Zr (lower in r²SCAN+rVV10 than its usual form) and orthorhombic S₈.", "The gap in r²SCAN+rVV10 is typically 20 to 30% too narrow, by our tests."], "values": {"formation_energy_eV_per_atom": -1.792, "energy_above_hull_meV_per_atom": 0, "cohesive_energy_eV_per_atom": 5.84, "band_gap_eV": 1.28, "gap_is_direct": false, "least_direct_gap_eV": 1.83, "density_g_per_cm3": 3.72, "volume_Å3_per_atom": 23.13, "magnetic_order": "none", "dimensions_of_bonding": 2, "is_polar": true, "nearest_neighbours_Å": {"Zr–S": 2.57}, "neighbours": {"Zr": "6 S at 2.57 Å [ZrS₆ octahedron]", "S1": "3 Zr at 2.57 Å", "S2": "3 Zr at 2.57 Å"}, "shortest_distances_of_other_pairs_Å": {"Zr–Zr": 3.68}, "lowest_mixture_of_other_formulas": [{"formula": "Zr13S24", "space_group": "P-1", "share_of_atoms": 0.822, "formation_energy_eV_per_atom": -1.806, "structure_is_by_analogy": true}, {"formula": "ZrS3", "space_group": "P2_1/m", "share_of_atoms": 0.178, "formation_energy_eV_per_atom": -1.439, "structure_is_from": "the Materials Project"}], "energy_above_that_mixture_meV_per_atom": -51}, "measured": ["Measured on ZrS2 (P-3m1): band gap 1.82 eV.", "Measured on ZrS2 (1T octahedral layered, P-3m1): band gap 1.68 eV.", "Measured on ZrS2 (P-3m1): cohesive energy 5.98 eV per atom (heats of formation).", "Measured on ZrS2 (C6 (CdI2 type), P-3m1): density 3.87 g/cm³ (298 K).", "Measured on ZrS2 (hexagonal, P-3m1): density 3.82 g/cm³ (298 K).", "Measured on ZrS2 (hexagonal, P-3m1): density 3.87 g/cm³.", "Measured on ZrS2 (hexagonal, P-3m1): formation enthalpy -577.4 kJ/mol (298 K).", "Measured on ZrS2 (P-3m1): formation enthalpy -135.3 kcal/mol (298 K)."], "structure": {"cell": {"a": 3.677, "c": 11.854}, "sites": [["Zr", "2b", "1/3", "2/3", 0], ["S", "2a", 0, 0, 0.1216], ["S", "2b", "1/3", "2/3", 0.3785]], "relaxed_in": "r²SCAN+rVV10", "before_relaxation": {"source": "a calculated one from the Open Quantum Materials Database", "space_group": "Cmc2_1", "cell": {"a": 3.688, "b": 6.376, "c": 12.837}, "sites": [["Zr", "4a", 0, 0.2213, 0], ["S", "4a", 0, 0.1121, 0.3865], ["S", "4a", 0, 0.4456, 0.6135]]}}, "notes_on_the_results": {"notes": ["The crystal's relaxation began in space group Cmc2_1 with 6 atoms in the primitive cell, and ended within 0.03 Å of the higher symmetry of space group P6_3mc.", "Through its 6 S, Zr shares edges with 6 Zr.", "The strongest bonds, judged by their lengths, form layers, and the shortest contact between those is S–S at 3.71 Å.", "Another structure of this formula, in space group P-3m1, lies 4 meV per atom below the crystal, which counts as a tie, and has nearly the same volume.", "No moments survive from a start with parallel spins.", "The band gap is indirect, from a point near k = (0.08, 0.04, 0) to M. The least direct gap lies at Γ. Here k is in the reciprocal axes of the conventional cell."]}, "run_times": {"relaxation_and_ground_state": ["The learned potential PET-MAD, first guess at the structure, which DFT may not use (6 atoms): 13 s on 4 vCPUs (AMD EPYC).", "r²SCAN+rVV10 single point (6 atoms, 72 k-points, spin-polarised): 15 s on 4 vCPUs (AMD EPYC).", "r²SCAN+rVV10 relaxation, 2 runs (6 atoms, 72 k-points): 7 s (2 steps) and 12 s (7 steps) on 4 vCPUs (AMD EPYC).", "r²SCAN+rVV10 relaxation (6 atoms, 300 k-points, 4 steps): 7 s on 16 vCPUs (AMD EPYC).", "r²SCAN+rVV10 single point with band energies, 3 runs (6 atoms, 72 k-points): from 6 s (bands at 10 k-points) to 12 s (bands at 103 k-points) on 4 vCPUs (AMD EPYC), summing to 25 s.", "Together these used 6.7 vCPU-minutes."]}}